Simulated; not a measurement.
{"formula": "Co4AuSe8", "space_group": "F-43m", "property": "magnetic ground state among collinear orders", "method": {"name": "r²SCAN", "program": "dft", "known_error": "On metals of V to Ni other than oxides and halides in our tests, it told rightly whether a magnet has a net moment or is an antiferromagnet in 82 of 96, made strong magnets' net moments 14% too large on average, and gave moments to 13 of 22 that have no magnetic order. Its competing phases and elements may have used any of our builds. Put on one zero, their energies agreed within 0.13 meV per atom in nine of ten, but about one magnetic run in fifty ended in another state."}, "notes": ["The values leave out spin–orbit coupling."], "values": {"magnetic_order": "none", "kind_of_order_is_decided_in_this_method": true, "net_moment_μB_per_formula_unit": 0.0}, "structure": {"cell": {"a": 10.058}, "sites": [["Co", "16e", 0.3782, 0.3782, 0.3782], ["Au", "4a", 0, 0, 0], ["Se", "16e", 0.1418, 0.1418, 0.1418], ["Se", "16e", 0.612, 0.612, 0.612]], "relaxed_in": "r²SCAN", "starting_structure": "a calculated one from the Alexandria database"}, "ground_state": {"method": "r²SCAN", "program": "dft", "energy_above_hull_meV_per_atom": 47}, "notes_on_the_results": {"notes": ["No lower state came from starting with parallel or opposed spins."]}}